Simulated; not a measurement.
{"film": "RuAl", "face": "RuAl(100)", "precursor": "Ru(acac)3", "co_reactants": ["Al(CH3)3"], "abbreviations": {"Hacac": "acetylacetone (enol), C5H8O2", "acac": "acetylacetonate, C5H7O2"}, "about": "A calculated cycle of thermal atomic layer deposition (ALD), in growth on one face of the film itself, so it says nothing of nucleation on another material. Its values are calculated, and use a measurement only where they say so. The precursor and the process may never have been tried, and volatility wasn't calculated. * marks an adsorbed species, (g) a gas and (s) a solid. Formulas show which atoms are joined, and no multiple bonds.", "caveat": "In rev-vdW-DF2's tests of this slab with Cl, CO and an adatom, a finer k-mesh than the energies' moved an energy of adsorption by up to 0.02 eV (0.9%), a wider cell (where the site was the same) by 0.02 eV (0.9%), and more held layers by 0.02 eV (1.2%), where the percentages are of those energies' mean size.", "series": ["Thermal ALD on RuAl(100) with Al(CH3)3, in which the metal's precursor changes", "Thermal ALD on RuAl(100) from Ru(acac)3, in which the co-reactant changes", "Thermal ALD from Ru(acac)3 and Al(CH3)3, in which the film or its face changes"], "conditions": "Ru(acac)3 at 10 Pa for 2 s, then Al(CH3)3 at 100 Pa for 10 s, each followed by 5 s in vacuum. Single Al(CH3)3 units are in equilibrium with larger molecules, which are taken to land as such units with no barrier.", "method": {"slab": "The slab was cut from the crystal at rev-vdW-DF2's lattice (a = 2.993 Å), and is 8.8 Å thick, with its lowest 57% of atoms held and Al outermost. In rev-vdW-DF2 it had the lowest surface energy of 8 endings of 5 low-index faces that aren't polar, each in its smallest cell, at chemical potentials midway between those of the film's equilibria with its two neighbouring solids.", "dft": "Plane-wave PAW DFT in our DFT code. Each adsorbed fragment and each step was calculated alone on a slab about 11 to 14 Å wide. Learned potentials proposed poses and paths, and rev-vdW-DF2 gave the structures and the adsorbates' harmonic vibrations. r²SCAN+rVV10, optB88-vdW and RPBE are single points on those. optB88-vdW is close kin to rev-vdW-DF2, so their agreement shows little. RPBE has no dispersion, and can leave a molecule unbound on those structures, which acts as a false barrier to its landing, so its kinetics means little for bulky precursors.", "network": "The steps were listed by rule: the loss of each ligand, the scissions of small fragments, chosen transfers of H and of ligands, and the ways to volatile products. A step outside that list may be faster. A metal complex or silane that any of our cycles doses is taken only in the pose in which it lands, even where a step makes it on the face. Some have a form that is lower by 0.2 to about 2 eV, so such a step can be far too slow. A larger ligand breaks down only by the one or two routes that a rough search with the learned potential PET-MAD found easiest, and takes H in one order. That choice matters: for one Ru precursor, adding other cycles' carbon fragments cut the growth 7 to 600 times, and the precursor's own deposition thousands of times. The co-reactant by itself runs on all this cycle's steps, which depend on the precursor's ligands, so its own deposit, and whether growth counts as self-limited, can differ greatly between cycles on one face.", "rates": "Harmonic transition-state theory, on the adsorbates' own modes less a saddle's lowest, with those under 50 cm⁻¹ raised to that, and ideal gases with their full entropy. There's no tunnelling, and equivalent paths count once. Diffusion and a molecule's landing in its adsorbed state are assumed to have no barrier. An atom joins or leaves a solid, with no barrier, as a bare adatom. On a flat face a lone one usually lies well above the solid, so the last ligand may leave more easily at a real step or island. A metal atom can also do so with one of the face's O, as at a kink, and in a further run with one halogen. Either can give etching, which may or may not be real. Where DFT's layers of a compound film's own elements, or of Al or Zn, gather into islands, atoms also pass straight between those and the solids, which can speed etching as well as growth, though a step's values are a lone adatom's. Other atoms first have to leave theirs.", "simulation": "Our own mean-field rate equations, with 15 sites a nm² and nothing fitted to measurements, ran from the clean face for up to 100 cycles. Residues can go on building up for thousands, so even a growth that isn't marked as still changing may later fall, or stop. By-products never return, one with a metal, Si or B but no C or H leaves no faster than its vapour pressure in that functional allows (where it isn't also a reactant, and the calculated solids and 100 Pa of O2 can make it up; RPBE's is often many powers of ten above the others', and can give false etching), and the face keeps its structure. In a cycle, residues stay on top and block the face, and a solid that their chemical potentials favour is only noted. The precursor was also run by itself, on the steps that all its cycles on this face share, and once more with its metal's carbides, nitrides, oxides and phosphides free to grow and one atomic layer of the film within reach. Any carbon of its own can also become graphite, with no barrier, in a third such run, and in no other. In those three its own O, and its N except on a nitride, are crowded as its other fragments are. No other solid has a surface of its own, so the model can miss the growth of an oxide that ends a real window. The cycles ended sooner only where they repeated exactly, or were very slow to integrate. Any others are marked as still changing if their deposit varied by over 5% plus 0.005 atoms a nm² in the last 30, unless they swing. A swing's mean can depend on the time steps. The metal and each calculated compound of the film's two elements can grow, with no barrier to nucleation or to mixing, though a bare metal atom reaches a compound only through its pure solid, and one atomic layer of the earlier film can react in each cycle, or in the whole of a reactant's run by itself. Many windows rest on that depth. Bare foreign adatoms that are under 1e-20 a site name no solid, unless the face also holds islands of them, or bare carbon chains.", "crowding": "A fragment's binding weakens as in DFT's layers of it, or of one with the same two or more atoms other than H, and steeply beyond the densest, which a small cell can make too sharp for a large ligand. Any other, and NH3, is raised by the layer's spreading pressure times its van der Waals footprint, and if it's volatile by at most its binding. Any attraction in DFT's layers is left out, unless single atoms gather into islands. A gas with a calculated vapour pressure counts as volatile above 1e-4 Pa, a sharp switch that can itself start or stop the growth. Only this cycle's own layers lend their curves, so another cycle on this face may crowd the same fragment differently. A molecule that may lie on top of the layer takes almost no room, so one that evaporates slowly can pile up past a layer. A metal complex's saddle is raised as its reactants are, and any other by the mean of its two sides. There are no hydrogen bonds between unlike species, so NH3 and H2O are hindered too much. In 5678 of our rev-vdW-DF2 calculations of a fragment or a saddle in a layer of another, made after this rule was chosen, the mean rise was 0.52 eV, and 0.80 eV by this rule, whose mean error was 0.50 eV (77% of the rises' mean size). 40% of those layers were of O, CO, Cl or F, and 75% on pure metals. A full layer can jam, since a step's products need their whole size in it, which can give a false lack of growth. Growth can be very sensitive to those sizes: making one residue 7% smaller cut one cycle's a hundredfold, and giving fragments that differ only in H their own sizes, in place of one, moved some onsets by over 200 K, in several functionals alike. The model also assumes that H crowds only H, that bare metal atoms crowd only each other, that a co-reactant's own O, N, halogen, Si, B, Al or Zn species crowd only each other (but for O beside a halide or oxide precursor), and that all the rest crowd each other. In DFT's layers those groups do crowd each other. The assumption stands in for a real layer's defects and for reactions on top of it, so the groups' amounts can add up to more than a real face holds. One further run has a single group. Where a layer was calculated in two cells, and its lone fragment binds more strongly in the wider one than in the narrower, that gain is left out, as is any smaller repulsion."}, "checks_against_measurements": ["This model missed our pass mark against published processes (70% of each outcome right, and temperatures within 50 K, better than guessing their median and 75% in order). So did an earlier version, whose cases guided its changes. It ran at its own doses, on flat faces, and is fitted to no case, but wasn't built blind to any. Growth counted, self-limited or not, at any temperature that the paper tried, unless one foreign solid stayed favoured. The figures are rev-vdW-DF2's. Its new cases are too few for a pass. Of 6 processes that grew the metal, it grew it in 3, but all of those are just old cases with one more dose. In 6 that grew an oxide or a nitride, it grew no metal, but nothing else either. For 7 precursors, its temperatures of decomposition were a mean 219 K from the published ones (42% of the absolute temperature; +162 K with its sign), or 120 K (23%; +40 K) if their carbon can become graphite, against 85 K for guessing their median. Many of the published ones are only upper bounds, and one is disputed. On the old cases, which are no test of the changes, it grew the metal in 19 of the 24 that did (RPBE in 4, and rev-vdW-DF2 in 2 if every adsorbate crowds every other), and wrongly in 3 of the 11 that didn't. It was off by 78 K (16%; +58 K) in 18 lowest reported temperatures of growth, against 47 K for guessing, and by 267 K (50%; +255 K) in 8 of decomposition, or 126 K (24%; +37 K) with graphite, against 86 K. Temperatures outside 50 to 650 °C count as those ends, and without graphite 9 of the 15 precursors didn't decompose below 650 °C. Most of the processes that grew the metal burn the ligands of Ru, Rh or Ir, and none confirms the model's growth from a chloride, or of a silicide or an aluminide.", "Against the tabulated enthalpies of 26 whole reactions of 12 precursors (halides, carbonyls and RuO₄), for each molecule of precursor, the mean absolute error was 1.57 eV (47% of the mean size) in rev-vdW-DF2, 1.59 (47%) in r²SCAN+rVV10, 1.94 (57%) in optB88-vdW and 1.76 (52%) in RPBE. Every one was too far uphill in every method, so the methods' spread doesn't show this error. VASP repeated three of them in all but RPBE, and was a further 0.05 to 0.36 eV uphill (2% to 13% of the error). In rev-vdW-DF2, 93 differences between them of over 0.3 eV (5.1 on average) were 15% off, and 95% had the right sign. So rev-vdW-DF2 missed our pass mark (0.5 eV and 15%). For 3 that burn two precursors' ligands, the mean absolute error was 5.53 eV (8.9% of the mean size) in rev-vdW-DF2, 4.46 (7.1%) in r²SCAN+rVV10, 5.67 (9.1%) in optB88-vdW and 4.88 (7.8%) in RPBE. So rev-vdW-DF2 missed our pass mark (the same).", "Against 15 barriers of small molecules on Ru, Rh, Ir and NiAl, derived from measurements (three are those of functionals that match molecular beams, one of them RPBE), the mean absolute error was 0.41 eV (46% of the mean size) in rev-vdW-DF2, 0.50 (55%) in r²SCAN+rVV10, 0.35 (39%) in optB88-vdW and 0.16 (18%) in RPBE. On average rev-vdW-DF2 put the 7 from the gas 0.56 eV (77%) too low, the 5 splittings on the surface 0.29 eV (31%) too low and the 3 recombinations 0.28 eV (22%) too high. In rev-vdW-DF2, 29 differences between them of over 0.2 eV (0.87 on average) were 58% off, and 86% had the right sign. So rev-vdW-DF2 missed our pass mark (0.2 eV and 25%, with differences under 50% off and 85% right in sign). RPBE met it. Trends between faces are barely tested. No measured case had a halogen, a precursor or a large ligand, or was on Mo or a silicide.", "Against 9 binding energies of H, O and small molecules on Ru, Rh and Ir, derived from measurements, the mean absolute error was 0.33 eV (29% of the mean size) in rev-vdW-DF2, 0.49 (43%) in r²SCAN+rVV10, 0.33 (29%) in optB88-vdW and 0.29 (25%) in RPBE. In rev-vdW-DF2, all of them were too strong. RPBE's error is mostly that of NH₃ and two alkanes, which it binds too weakly or not at all. In rev-vdW-DF2, 7 differences between them of over 0.2 eV (0.61 on average) were 25% off, and 100% had the right sign. So rev-vdW-DF2 missed our pass mark (0.2 eV and 25%, with differences under 50% off and 85% right in sign). Trends between faces are barely tested. No measured case had a halogen, a precursor or a large ligand, or was on Mo or a compound."], "this_network": {"fragments": 71, "steps": {"with a saddle": 95, "with no saddle on their lowest proposed path": 4, "with an estimated top": 4}, "layers": 14}, "how_steps_are_given": "All are for the bare face, and count from reactants that lie apart, so crowding changes them. A rate is the constant times each reactant's coverage, and a landing's is for one site at its dose's pressure. The bonds and the prefactor are rev-vdW-DF2's, and the prefactor goes with the electronic barrier at 300 °C. The lists of fastest steps rank only scissions, chosen transfers and desorption, and not additions or most other reverse steps, which may be faster.", "cycle": {"simulation": "rev-vdW-DF2's at 400 °C", "outcome": "the cycles deposit an excess of the co-reactant's metal, with solid Al2O3 favoured; the co-reactant by itself, from the clean face, goes on depositing its own metal", "route": "A closed route for one unit of film, which doesn't run at any useful rate. It's pieced together from the commonest steps in any of that simulation's cycles, with a preference for taking up a co-reactant and for ordinary by-products.", "net": {"reaction": "Ru(acac)3(g) + Al(CH3)3(g) → RuAl(s) + Hacac(g) + 2 CH3CCC(CH3)O(g) + 3/2 HCHO(g) + 3/2 CH4(g) + 1/2 H2O(g)", "electronic energy, and free energy at 200, 300 and 400 °C with each gas at 1 bar, in eV": {"rev-vdW-DF2": [3.4, -0.41, -1.14, -1.86], "r²SCAN+rVV10": [4.05, 0.23, -0.5, -1.22], "optB88-vdW": [3.76, -0.05, -0.78, -1.5], "RPBE": [2.1, -1.71, -2.44, -3.16]}, "agreement": "The functionals agree on the sign at 300 °C, where they differ by up to 1.94 eV, or 160% of its mean size.", "by_other_methods": {"about": "Enthalpy at 298 K, partly from measurement. The gases and the solid's free atoms are in each method, in Gaussians, with rev-vdW-DF2's vibrations. The atoms condense by their elements' measured enthalpies of sublimation (CRC Handbook, 2000), and a compound forms from its elements in rev-vdW-DF2. It has no spin–orbit coupling, whose lowering of a heavy atom would put deposition further downhill. No rate or simulation uses it. Against the tabulated enthalpies of 12 reductions of gaseous halides and oxides by H₂, the mean absolute error was 0.46 eV (20% of the mean size) in ωB97M-V, 0.55 (23%) in ωB97M(2) and 0.35 (15%) in CCSD(T). So ωB97M-V missed our pass mark (0.5 eV and 15%). On the 26 reactions by which the slabs' methods were checked, the mean absolute error was 0.72 eV (21% of the mean size) in ωB97M-V, 0.85 (25%) in ωB97M(2) and 0.32 (9.4%) in CCSD(T). On the 3 that burn ligands, the mean absolute error was 1.68 eV (2.7% of the mean size) in ωB97M-V, 1.68 (2.7%) in ωB97M(2) and 0.32 (2.1%) in CCSD(T) (on the 1 that gave a value). No scored case had Rh or Ir.", "enthalpy_at_25_°C_eV": {"ωB97M-V": 2.95, "ωB97M(2)": 3.17}}}, "doses": [{"dose": "Ru(acac)3", "sum": "Ru(acac)3(g) + Al* → RuAl(s) + Hacac(g) + 2 CH3CCC(CH3)O(g) + 1/2 H2O(g) + 3/2 O*", "steps": [{"step": "Ru(acac)3(g) → Ru(acac)3*", "rev-vdW-DF2": [0.0, 3.6, 3.6, 3.5], "r²SCAN+rVV10": [-3.42, 0.0, 3.6, 3.6, 3.5], "optB88-vdW": [-3.85, 0.0, 3.6, 3.6, 3.5], "RPBE": [-0.87, 0.0, 3.6, 2.3, 1.3]}, {"step": "Ru(acac)3* + H* → Ru(acac)2* + Hacac*", "note": "Its top isn't a converged saddle, but is held where a learned potential's was.", "rev-vdW-DF2": [10.4, 10.7, 10.9], "r²SCAN+rVV10": [-4.24, 0.0, 12.7, 12.6, 12.6], "optB88-vdW": [-4.16, 0.27, 9.3, 9.8, 10.2], "RPBE": [-3.81, 0.23, 9.8, 10.2, 10.5], "log10_prefactor": 12.2}, {"step": "Ru(acac)2* → Ru(acac)* + acac*", "rev-vdW-DF2": [0.44, 0.88, 4.1, 5.7, 6.9], "r²SCAN+rVV10": [0.81, 0.9, 3.8, 5.5, 6.7], "optB88-vdW": [0.41, 0.88, 4.1, 5.7, 6.9], "RPBE": [0.11, 0.66, 6.4, 7.7, 8.5], "bonds_at_the_saddle": "Ru–C 3.15 Å", "log10_prefactor": 13.4}, {"step": "Ru(acac)* → Ru* + acac*", "note": "Its lowest proposed path only rose, with no saddle, so the barrier is a lower bound for that path.", "rev-vdW-DF2": [8.6, 9.3, 9.8], "r²SCAN+rVV10": [0.61, 0.61, 5.8, 6.9, 7.8], "optB88-vdW": [0.27, 0.27, 9.4, 10.0, 10.4], "RPBE": [0.25, 0.25, 9.6, 10.2, 10.5], "log10_prefactor": 12.3}, {"step": "Hacac* → Hacac(g)", "rev-vdW-DF2": [2.61, 2.61, -7.7, -3.0, 0.3], "r²SCAN+rVV10": [2.64, 2.64, -8.0, -3.2, 0.1], "optB88-vdW": [2.78, 2.78, -9.5, -4.4, -0.9], "RPBE": [1.34, 1.34, 5.9, 8.3, 9.9], "log10_prefactor": 20.0}, {"step": "acac* → CH3C(O)CC(CH3)O* + H*", "times": "2", "rev-vdW-DF2": [-0.01, 0.95, 5.5, 7.1, 8.2], "r²SCAN+rVV10": [0.02, 0.82, 6.9, 8.2, 9.2], "optB88-vdW": [-0.07, 1.06, 4.3, 6.1, 7.4], "RPBE": [-0.3, 0.83, 6.8, 8.2, 9.1], "bonds_at_the_saddle": "C–H 1.41 Å", "log10_prefactor": 15.4}, {"step": "CH3C(O)CC(CH3)O* → CH3CCC(CH3)O* + O*", "times": "2", "rev-vdW-DF2": [0.4, 1.08, 1.5, 3.4, 4.8], "r²SCAN+rVV10": [0.63, 1.21, 0.1, 2.3, 3.8], "optB88-vdW": [0.28, 1.02, 2.2, 4.0, 5.2], "RPBE": [0.49, 1.41, -2.0, 0.5, 2.3], "bonds_at_the_saddle": "C–O 1.98 Å", "log10_prefactor": 13.0}, {"step": "CH3CCC(CH3)O* → CH3CCC(CH3)O(g)", "times": "2", "rev-vdW-DF2": [2.94, 2.94, -11.6, -6.2, -2.5], "r²SCAN+rVV10": [2.92, 2.92, -11.3, -6.0, -2.3], "optB88-vdW": [3.07, 3.07, -12.9, -7.3, -3.4], "RPBE": [1.91, 1.91, -0.6, 2.9, 5.2], "log10_prefactor": 19.6}, {"step": "Ru* → Ru(s)", "reaction_energy_eV": {"rev-vdW-DF2": -1.54, "r²SCAN+rVV10": -1.83, "optB88-vdW": -1.37, "RPBE": -1.11}}, {"step": "Ru(s) + Al* → RuAl(s)", "reaction_energy_eV": {"rev-vdW-DF2": -2.03, "r²SCAN+rVV10": -2.45, "RPBE": -2.0}}, {"step": "H* + O* → OH*", "rev-vdW-DF2": [-0.07, 0.89, 3.7, 5.3, 6.4], "r²SCAN+rVV10": [-0.29, 0.73, 5.3, 6.6, 7.5], "optB88-vdW": [0.07, 1.06, 1.8, 3.7, 5.1], "RPBE": [-0.08, 0.95, 2.9, 4.7, 5.9], "bonds_at_the_saddle": "O–H 1.38 Å", "log10_prefactor": 13.0}, {"step": "2 OH* → H2O* + O*", "times": "1/2", "note": "Its lowest proposed path had no saddle. Any further barrier is the height of a pose on that path over the lowest one.", "rev-vdW-DF2": [1.03, 1.03, 2.8, 4.8, 6.2], "r²SCAN+rVV10": [1.04, 1.04, 2.7, 4.7, 6.2], "optB88-vdW": [1.05, 1.05, 2.6, 4.7, 6.1], "RPBE": [1.01, 1.02, 2.9, 4.9, 6.2], "log10_prefactor": 13.9}, {"step": "H2O* → H2O(g)", "times": "1/2", "rev-vdW-DF2": [0.6, 0.6, 9.6, 10.5, 11.1], "r²SCAN+rVV10": [0.69, 0.69, 8.6, 9.7, 10.4], "optB88-vdW": [0.6, 0.6, 9.6, 10.5, 11.1], "RPBE": [0.29, 0.29, 12.9, 13.1, 13.1], "log10_prefactor": 15.8}]}, {"dose": "Al(CH3)3", "sum": "Al(CH3)3(g) + 3/2 O* → Al* + 3/2 HCHO(g) + 3/2 CH4(g)", "steps": [{"step": "Al(CH3)3(g) → Al(CH3)3*", "rev-vdW-DF2": [-1.49, 0.0, 5.0, 4.9, 4.9], "r²SCAN+rVV10": [-1.71, 0.0, 5.0, 4.9, 4.9], "optB88-vdW": [-1.47, 0.0, 5.0, 4.9, 4.9], "RPBE": [-0.55, 0.0, 4.2, 3.4, 2.9]}, {"step": "Al(CH3)3* → Al(CH3)2* + CH3*", "rev-vdW-DF2": [0.43, 0.95, 3.7, 5.4, 6.6], "r²SCAN+rVV10": [0.63, 1.13, 1.8, 3.8, 5.3], "optB88-vdW": [0.37, 0.91, 4.1, 5.8, 6.9], "RPBE": [0.24, 0.85, 4.7, 6.3, 7.3], "bonds_at_the_saddle": "Al–C 3.68 Å", "log10_prefactor": 13.7}, {"step": "Al(CH3)2* → Al(CH3)* + CH3*", "rev-vdW-DF2": [0.34, 0.6, 6.4, 7.4, 8.2], "r²SCAN+rVV10": [0.66, 0.93, 2.8, 4.5, 5.7], "optB88-vdW": [0.33, 0.55, 6.9, 7.9, 8.6], "RPBE": [0.27, 0.68, 5.5, 6.7, 7.6], "bonds_at_the_saddle": "Al–C 3.56 Å", "log10_prefactor": 12.7}, {"step": "Al(CH3)* → Al* + CH3*", "rev-vdW-DF2": [-0.21, 0.18, 10.7, 11.0, 11.3], "r²SCAN+rVV10": [-0.04, 0.4, 8.4, 9.1, 9.6], "optB88-vdW": [-0.28, 0.11, 11.5, 11.7, 11.8], "RPBE": [-0.32, 0.21, 10.4, 10.8, 11.1], "bonds_at_the_saddle": "Al–C 2.97 Å", "log10_prefactor": 12.7}, {"step": "CH3* → CH2* + H*", "times": "3/2", "rev-vdW-DF2": [0.78, 1.94, -7.1, -3.8, -1.4], "r²SCAN+rVV10": [1.02, 2.0, -7.7, -4.3, -1.8], "optB88-vdW": [0.7, 2.04, -8.2, -4.7, -2.2], "RPBE": [0.83, 2.09, -8.7, -5.1, -2.5], "bonds_at_the_saddle": "C–H 1.45 Å", "log10_prefactor": 13.3}, {"step": "CH2* + O* → HCHO*", "times": "3/2", "rev-vdW-DF2": [0.47, 1.33, -1.0, 1.4, 3.2], "r²SCAN+rVV10": [0.38, 1.32, -0.9, 1.6, 3.3], "optB88-vdW": [0.58, 1.37, -1.5, 1.1, 2.9], "RPBE": [0.44, 1.41, -1.8, 0.8, 2.6], "bonds_at_the_saddle": "C–O 2.31 Å", "log10_prefactor": 13.1}, {"step": "HCHO* → HCHO(g)", "times": "3/2", "rev-vdW-DF2": [1.89, 1.89, -2.6, 0.7, 3.1], "r²SCAN+rVV10": [1.84, 1.84, -2.1, 1.2, 3.5], "optB88-vdW": [2.01, 2.01, -3.8, -0.3, 2.2], "RPBE": [1.42, 1.42, 2.4, 4.9, 6.6], "log10_prefactor": 17.4}, {"step": "CH3* + H* → CH4*", "times": "3/2", "rev-vdW-DF2": [-0.03, 1.46, -2.7, -0.1, 1.9], "r²SCAN+rVV10": [-0.25, 1.28, -0.8, 1.5, 3.2], "optB88-vdW": [0.07, 1.63, -4.5, -1.5, 0.6], "RPBE": [-0.14, 1.6, -4.2, -1.3, 0.8], "bonds_at_the_saddle": "C–H 1.52 Å", "log10_prefactor": 12.8}, {"step": "CH4* → CH4(g)", "times": "3/2", "rev-vdW-DF2": [0.12, 0.12, 11.4, 11.5, 11.4], "r²SCAN+rVV10": [0.13, 0.13, 11.3, 11.4, 11.4], "optB88-vdW": [0.15, 0.15, 11.1, 11.2, 11.2], "RPBE": [-0.04, 0.0, 13.0, 12.8, 12.6], "log10_prefactor": 12.5}]}]}, "competing_reactions": {"fastest_steps_of_each_reactant_and_ligand": {"Ru(acac)3*": [{"step": "Ru(acac)3* + H* → Ru(acac)2* + Hacac*", "values": "as above"}, {"step": "Ru(acac)3* → Ru(acac)2* + acac*", "note": "Its top isn't a converged saddle, but is held where a learned potential's was.", "rev-vdW-DF2": [7.8, 8.8, 9.4], "r²SCAN+rVV10": [-4.04, 0.48, 8.4, 9.3, 9.9], "optB88-vdW": [-4.34, 0.52, 7.9, 8.9, 9.6], "RPBE": [-3.95, 0.76, 5.4, 6.8, 7.7], "log10_prefactor": 13.5}, {"step": "Ru(acac)3* → Ru(CH3C(O)CC(CH3)O)(acac)2* + H*", "rev-vdW-DF2": [-7.6, -4.4, -2.1], "r²SCAN+rVV10": [-2.31, 2.32, -11.2, -7.4, -4.6], "optB88-vdW": [-2.63, 2.04, -8.2, -4.9, -2.5], "RPBE": [-1.74, 3.02, -18.7, -13.5, -9.9], "bonds_at_the_saddle": "C–H 1.47 Å", "log10_prefactor": 13.1}, {"step": "Ru(acac)3* → Ru(acac)3(g)", "rev-vdW-DF2": [-15.2, -8.7, -4.2], "r²SCAN+rVV10": [3.42, 3.42, -14.5, -8.2, -3.8], "optB88-vdW": [3.85, 3.85, -19.1, -12.0, -7.0], "RPBE": [0.87, 0.87, 12.7, 13.1, 13.1], "log10_prefactor": 21.9}], "Al(CH3)3*": [{"step": "Al(CH3)3* → Al(CH3)3(g)", "rev-vdW-DF2": [1.49, 1.49, 3.7, 6.3, 8.1], "r²SCAN+rVV10": [1.71, 1.71, 1.4, 4.4, 6.5], "optB88-vdW": [1.47, 1.47, 3.9, 6.5, 8.2], "RPBE": [0.55, 0.55, 13.0, 13.1, 13.1], "log10_prefactor": 19.4}, {"step": "Al(CH3)3* → Al(CH3)2* + CH3*", "values": "as above"}], "acac*": [{"step": "acac* → CH3C(CH)O* + CH3CO*", "rev-vdW-DF2": [0.44, 0.46, 8.3, 9.1, 9.7], "r²SCAN+rVV10": [0.48, 0.48, 8.4, 9.2, 9.8], "optB88-vdW": [0.36, 0.41, 8.8, 9.6, 10.1], "RPBE": [0.0, 0.36, 9.4, 10.0, 10.5], "bonds_at_the_saddle": "C–C 2.15 Å", "log10_prefactor": 13.2}, {"step": "acac* → CH3CCHC(CH3)O* + O*", "rev-vdW-DF2": [-0.13, 0.65, 6.7, 7.9, 8.7], "r²SCAN+rVV10": [0.04, 0.67, 6.5, 7.7, 8.6], "optB88-vdW": [-0.24, 0.58, 7.5, 8.5, 9.3], "RPBE": [-0.19, 0.64, 6.8, 8.0, 8.8], "bonds_at_the_saddle": "C–O 1.93 Å", "log10_prefactor": 13.7}, {"step": "acac* → CH3C(O)CC(CH3)O* + H*", "values": "as above"}], "CH3*": [{"step": "CH3* → CH2* + H*", "values": "as above"}, {"step": "CH3* → CH3(g)", "rev-vdW-DF2": [2.35, 2.35, -8.4, -4.3, -1.4], "r²SCAN+rVV10": [2.12, 2.12, -5.9, -2.2, 0.3], "optB88-vdW": [2.38, 2.38, -8.7, -4.5, -1.6], "RPBE": [2.03, 2.03, -5.0, -1.5, 1.0], "log10_prefactor": 16.4}]}, "the_precursor_alone": {"gases_given_off_less_taken_up_per_nm2": {"CH3CCH(g)": 4.9, "Ru(acac)3(g)": -3.5, "CH3CHCHC(CH3)O(g)": 3.2, "C2H2(g)": 3.1, "CH3CHO(g)": 2.5, "CH2CCHCCH(g)": 1.2, "CO(g)": 0.73}, "left_on_each_nm2": {"O*": 14}, "one_of_its_routes": "Ru(acac)3(g) → Ru(s) + 9/4 CH3CHCHC(CH3)O(g) + 3/4 CH2CCHCCH(g) + 15/4 O*", "steps": [{"step": "Ru(acac)3(g) → Ru(acac)3*", "values": "as above"}, {"step": "Ru(acac)3* → Ru(acac)2* + acac*", "values": "as above"}, {"step": "Ru(acac)2* → Ru(acac)* + acac*", "values": "as above"}, {"step": "Ru(acac)* → Ru* + acac*", "values": "as above"}, {"step": "acac* → CH3CCHC(CH3)O* + O*", "times": "3", "values": "as above"}, {"step": "CH3CCHC(CH3)O* → CH3CCHCCH3* + O*", "times": "3/4", "rev-vdW-DF2": [-0.39, 0.55, 7.7, 8.6, 9.3], "r²SCAN+rVV10": [-0.28, 0.55, 7.6, 8.6, 9.3], "optB88-vdW": [-0.52, 0.43, 8.9, 9.7, 10.2], "RPBE": [-0.37, 0.61, 7.0, 8.1, 8.9], "bonds_at_the_saddle": "C–O 2.10 Å", "log10_prefactor": 13.5}, {"step": "CH3CCHCCH3* → CH3CCHCCH2* + H*", "times": "3/4", "rev-vdW-DF2": [0.37, 1.24, 0.5, 2.5, 4.0], "r²SCAN+rVV10": [0.51, 1.39, -1.1, 1.2, 2.9], "optB88-vdW": [0.26, 1.24, 0.5, 2.6, 4.0], "RPBE": [0.18, 1.27, 0.2, 2.3, 3.8], "bonds_at_the_saddle": "C–H 1.81 Å", "log10_prefactor": 13.4}, {"step": "CH3CCHCCH2* → CH2CCHCCH2* + H*", "times": "3/4", "rev-vdW-DF2": [0.61, 1.36, -0.8, 1.4, 3.0], "r²SCAN+rVV10": [0.82, 1.55, -2.8, -0.3, 1.6], "optB88-vdW": [0.56, 1.38, -1.0, 1.3, 2.9], "RPBE": [0.72, 1.59, -3.2, -0.6, 1.3], "bonds_at_the_saddle": "C–H 1.79 Å", "log10_prefactor": 13.4}, {"step": "CH2CCHCCH2* → CH2CCHCCH* + H*", "times": "3/4", "rev-vdW-DF2": [0.21, 0.95, 3.6, 5.1, 6.1], "r²SCAN+rVV10": [0.09, 0.82, 5.0, 6.2, 7.1], "optB88-vdW": [0.42, 1.16, 1.4, 3.3, 4.6], "RPBE": [0.59, 1.4, -1.2, 1.1, 2.8], "bonds_at_the_saddle": "C–H 1.77 Å", "log10_prefactor": 13.4}, {"step": "CH3CCHC(CH3)O* + H* → CH3CHCHC(CH3)O*", "times": "9/4", "rev-vdW-DF2": [-0.92, 0.45, 8.6, 9.5, 10.1], "r²SCAN+rVV10": [-1.19, 0.26, 10.6, 11.1, 11.5], "optB88-vdW": [-0.85, 0.48, 8.2, 9.2, 9.8], "RPBE": [-0.91, 0.32, 10.0, 10.6, 11.0], "bonds_at_the_saddle": "C–H 1.83 Å", "log10_prefactor": 13.4}, {"step": "CH3CHCHC(CH3)O* → CH3CHCHC(CH3)O(g)", "times": "9/4", "rev-vdW-DF2": [2.71, 2.71, -9.4, -4.5, -1.0], "r²SCAN+rVV10": [2.69, 2.69, -9.2, -4.3, -0.9], "optB88-vdW": [2.83, 2.83, -10.6, -5.5, -1.9], "RPBE": [1.6, 1.6, 2.4, 5.3, 7.3], "log10_prefactor": 19.4}, {"step": "CH2CCHCCH* → CH2CCHCCH(g)", "times": "3/4", "rev-vdW-DF2": [3.07, 3.07, -12.3, -6.6, -2.7], "r²SCAN+rVV10": [3.26, 3.26, -14.3, -8.3, -4.1], "optB88-vdW": [2.9, 2.9, -10.5, -5.1, -1.4], "RPBE": [1.78, 1.78, 1.5, 4.7, 7.0], "log10_prefactor": 20.4}, {"step": "Ru* → Ru(s)", "values": "as above"}]}, "by_thermodynamics": {"about": "Each reactant's most favourable overall reaction by itself or with the film, whatever its rate, among the calculated solids and this network's gases, by rev-vdW-DF2's free energy at 300 °C.", "Ru(acac)3": {"reaction": "4 RuAl(s) + Ru(acac)3(g) → 2 Al2O3(s) + 5 Ru(s) + 39/4 C(s) + 21/4 CH4(g)", "electronic energy, and free energy at 200, 300 and 400 °C with each gas at 1 bar, in eV": {"rev-vdW-DF2": [-19.97, -21.89, -22.2, -22.49], "r²SCAN+rVV10": [-20.81, -22.72, -23.04, -23.33], "optB88-vdW": [-20.87, -22.78, -23.1, -23.39], "RPBE": [-15.9, -17.81, -18.13, -18.42]}, "agreement": "The functionals agree on the sign at 300 °C, where they differ by up to 4.97 eV, or 23% of its mean size."}, "Al(CH3)3": {"reaction": "2 RuAl(s) + Al(CH3)3(g) → Ru2Al3(s) + 3/4 C(s) + 9/4 CH4(g)", "electronic energy, and free energy at 200, 300 and 400 °C with each gas at 1 bar, in eV": {"rev-vdW-DF2": [-2.11, -2.4, -2.47, -2.52], "r²SCAN+rVV10": [-2.29, -2.58, -2.64, -2.7], "optB88-vdW": [-1.95, -2.24, -2.3, -2.36], "RPBE": [-2.27, -2.34, -2.4]}}}, "decomposition_in_the_gas": {"method": "Single points in Gaussian bases in our DFT code, on PBE0-D3(BJ) structures, for the single steps that a search with the learned potential OrbMol-v2 found likeliest. Saddles have transition-state theory's rates, and bonds that break without one a ceiling, from rejoining at every collision. The rates are for 10 Pa of the vapour in 100 Pa of N2, and are forward ones alone, so less is lost where the products rejoin. Surfaces, chains and routes of several steps aren't counted, and can be far faster. Against 5 measured rates of silanes' and aluminium alkyls' eliminations at high pressure, the rates were off by a mean factor of 18.1 in ωB97M-V, 19.8 in PBE0-D3(BJ) and 86.0 in r²SCAN-D4. As free-energy barriers, in ωB97M-V, 8 differences between them of over 0.2 eV (0.68 on average) were 29% off, and 100% had the right sign. So ωB97M-V missed our pass mark (tenfold, with differences under 50% off and 85% right in sign). No transition metal's rate was checked, nor the slowing at low pressure. These rates aren't in the simulation.", "Ru(acac)3": {"fastest_at_400_°C": "Ru(acac)3 → Ru(CH3C(O)CHCO)(acac)2 + CH3", "log10 of a ceiling on the calculated channels' forward rate per second at 200, 300 and 400 °C": {"ωB97M-V": [-11.2, -6.0, -2.2], "PBE0-D3(BJ)": [-10.8, -5.5, -1.7], "r²SCAN-D4": [-7.6, -3.1, 0.1], "ωB97M(2)": [-9.3, -4.5, -1.1]}}, "Al(CH3)3": {"fastest_at_400_°C": "Al(CH3)3 → Al(CH3)2 + CH3", "log10 of a ceiling on the calculated channels' forward rate per second at 200, 300 and 400 °C": {"ωB97M-V": [-21.6, -14.8, -9.9], "PBE0-D3(BJ)": [-18.9, -12.6, -8.1], "r²SCAN-D4": [-17.6, -11.4, -7.1], "ωB97M(2)": [-21.1, -14.3, -9.6], "CCSD(T)": [-20.3, -13.7, -9.0]}}}}, "simulated_growth": {"about": "Simulated every 25 °C. Growth is the metal's atoms a nm² in the last cycle, and counts from 0.15. It's unlimited, as in chemical vapour deposition, if it's over 30 or if a dose of the precursor by itself still deposits over a quarter as much after 200 to 1,900 s of it, on the shared steps, which lack any traps or routes that this cycle's add. That deposit may then still be changing, by tenfold or more. What one reactant deposits otherwise is named at about that share, and etching is a net loss of the metal. Such rates assume an endless supply of gas. Self-limited growth needn't be saturated, since the cycle may clear the residues that stop a reactant by itself. A window is where growth is self-limited, the metal's share of the deposit is within 9 at.% of the film's, the precursor doesn't go on depositing with its residues, and no foreign solid is named. One is named only if it's favoured at the end of every dose (in unlimited growth, of the precursor's), among the elements and the incomplete set of compounds, nearly all binary, that were calculated. The face also has to hold over one atom a nm² of each of its foreign elements, even if only in whole ligands, so a solid may be favoured within a window too. Of several, the one that gains most for each of its atoms is named, though another may be more stable. Where the cycles swing, and no solid passes that test in all of them, one that passes it in over half of them is named. All four functionals put every checked deposition from a halide, a carbonyl or RuO4 too far uphill, by about half of its enthalpy's mean size, so a lack of growth, or etching, may be false even where they agree.", "doubt": "The precursor's carbon has no sink in the model's main runs, so any that stays shuts the face, and limits the growth by assumption. A lack of deposition by the precursor alone, or a window's upper end, is therefore no sign that it's stable. In the other limit, if its carbon can also become graphite with no barrier, which may be too easy, the precursor alone still stops up to 650 °C in rev-vdW-DF2. Other residues, or fragments that don't reach bare C, can still shut the face, so that is no sign of stability either. Near or below the simulated amounts of O*, DFT's layers rebuild the face or react, so their saturation is unsure, and a real face may go on reacting.", "rev-vdW-DF2": {"°C": [100, 150, 200, 250, 300, 350], "Ru in a cycle": [0, 0, 0, 0, 0, 0], "Al in a cycle": [0, 0, 0.0071, 0.022, 0.043], "Ru from the precursor alone, with no sink for its carbon": [0, 0.019, 0, 0.011, 0, 0, 0], "Ru from the precursor alone, if its residues can form solids, and its carbon graphite, with no barrier": [0, 0.019, 0, 0.021, 0, 0, 0], "atoms from Al(CH3)3 alone, in one dose after a long exposure of the clean face": [0, 0, 0.0091, 0, 0.03, 0.64, 5.9], "still_changing_in_the_last_cycle": "250 to 275 and 375 °C", "where_the_layer_swings_from_cycle_to_cycle_so_that_the_last_ones'_mean_is_given": "525 °C", "C left in broken ligands by its first dose": [9.8, 0], "at_350_°C_where_the_cycles_give_no_growth": {"left_on_each_nm2": {"O*": 22}, "most_limiting_step": "None was found within a few cycles, but making CH3* → CH2* + H* ten times faster both ways helps later. Over the last 20 of 200 more cycles the mean growth is 1.9e-05 with that haste, and 4.1e-06 without. No other step was followed so long."}}, "r²SCAN+rVV10": {"°C": [100, 150, 200, 250, 300, 350], "Ru in a cycle": [0, 0, 0.014, 0, 0, 0], "Al in a cycle": [0, 0, 0, 0.092], "Ru from the precursor alone, with no sink for its carbon": [0, 0, 0.011, 0.0061, 0, 0], "Ru from the precursor alone, if its residues can form solids, and its carbon graphite, with no barrier": [0, 0, 0.011, 0.019, 0.0059, 0, 0], "atoms from Al(CH3)3 alone, in one dose after a long exposure of the clean face": [0, 0, 0.0057, 0.021, 0.79, 8.7, 68], "still_changing_in_the_last_cycle": "250 and 300 to 450 °C", "earlier_cycles_that_did_grow_where_the_last_doesn't,_if_ten_or_more": {"275 °C": 15}, "where_the_layer_swings_from_cycle_to_cycle_so_that_the_last_ones'_mean_is_given": "550 to 625 °C", "at_325_°C_where_the_cycles_give_no_growth": {"left_on_each_nm2": {"O*": 22, "Al*": 6.1}, "most_limiting_step": "The face is still slowly filling with O, of which the doses remove less than they bring."}}, "optB88-vdW": {"°C": [100, 150, 200, 250, 300, 350], "Ru in a cycle": [0, 0.0068, 0, 0, 0, 0, 0], "Al in a cycle": [0, 0, 0.0076, 0.026], "Ru from the precursor alone, with no sink for its carbon": [0, 0.0053, 0.0088, 0, 0, 0, 0], "Ru from the precursor alone, if its residues can form solids, and its carbon graphite, with no barrier": [0, 0.0053, 0.0088, 0, 0, 0, 0], "atoms from Al(CH3)3 alone, in one dose after a long exposure of the clean face": [0, 0, 0.0087, 0, 0.008, 0.32, 3.3], "still_changing_in_the_last_cycle": "200 and 300 °C", "C left in broken ligands by its first dose": [5.3, 11, 0.0096, 0], "at_375_°C_where_the_cycles_give_no_growth": {"left_on_each_nm2": {"O*": 22, "Al*": 9.3}, "most_limiting_step": "The face is still slowly filling with O, of which the doses remove less than they bring."}}, "RPBE": {"outcomes": {"50 to 250 °C": "no growth of RuAl, with solid C favoured", "275 to 375 °C": "no growth of RuAl", "400 to 600 °C": "no growth of RuAl; the co-reactant by itself, from the clean face, goes on depositing its own metal", "625 to 650 °C": "the cycles deposit an excess of the co-reactant's metal; the co-reactant by itself, from the clean face, goes on depositing its own metal"}, "°C": [100, 150, 200, 250, 300, 350], "Ru in a cycle": [0, 0, 0, 0, 0, 0, 0], "Al in a cycle": [0, 0, 0, 0.059, 0.093, 0.12], "Ru from the precursor alone, with no sink for its carbon": [0, 0, 0, 0, 0, 0, 0], "Ru from the precursor alone, if its residues can form solids, and its carbon graphite, with no barrier": [0, 0, 0, 0, 0, 0, 0], "atoms from Al(CH3)3 alone, in one dose after a long exposure of the clean face": [0, 0, 0, 0.021, 0.059, 0.11], "still_changing_in_the_last_cycle": "325 to 475 °C", "C left in broken ligands by its first dose": [0, 0], "at_400_°C_where_the_cycles_give_no_growth": {"most_limiting_step": "The face is still slowly filling with O, of which the doses remove less than they bring."}}, "rev-vdW-DF2, if every adsorbate crowds every other": {"50 to 100 °C": "no growth of RuAl, with solid C favoured", "125 to 175 °C": "no growth of RuAl, with solid Al2O3 favoured", "200 °C": "no growth of RuAl, with solid C favoured", "225 to 325 °C": "no growth of RuAl, with solid Al2O3 favoured", "350 to 650 °C": "no growth of RuAl, with solid Al2O3 favoured; the co-reactant by itself, from the clean face, goes on depositing its own metal"}}, "one_simulated_cycle": {"about": "Only the largest amounts are given.", "doses": [{"dose": "Ru(acac)3", "gases_given_off_less_taken_up": {"CH3CCH(g)": 0.012}, "left_after_its_purge": {"O*": 22, "Al*": 8.5}, "change_in_solids": {}}, {"dose": "Al(CH3)3", "gases_given_off_less_taken_up": {"CH3(g)": 11}, "left_after_its_purge": {"O*": 22, "Al*": 8.5}}], "atoms_still_piling_up_in_each_cycle": {"O": 0.021}}, "simulated_window_up_to_400_°C": {"rev-vdW-DF2": "none", "r²SCAN+rVV10": "none", "optB88-vdW": "none", "RPBE": "none", "agreement": "No functional has one.", "rev-vdW-DF2, if every adsorbate crowds every other": "none"}}